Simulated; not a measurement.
{"formula": "Cu2HgSiSe3S", "space_group": "Cm", "property": "Seebeck coefficient against doping and temperature", "of": {"carriers": "holes"}, "method": {"name": "Boltzmann equation at a constant relaxation time, on HSE06's bands with spin–orbit coupling, as our own script fitted them to its levels and r²SCAN's", "program": "The DFT code and BoltzTraP2 26.3.1", "known_error": "In our tests on 16 doped crystals with gaps under 1 eV in r²SCAN, it missed 66 measured coefficients by 20 μV/K in the median, and nine in ten by under 70."}, "notes": ["BoltzTraP2 interpolated the bands from 597 k-points that symmetry leaves distinct, and misses further points near the edges by about 1 meV.", "Each mass is that of one parabolic band with as many holes and the same conductivity or Seebeck coefficient.", "The values without an axis are for grains of all orientations side by side. In so low a symmetry the axes are the conductivity's principal ones, which are found anew at each doping and temperature.", "While one sign of carrier conducts, the coefficient depends on how the relaxation time changes with energy, and not on its length. The second set of values has scattering in proportion to the density of states, which in doped crystals missed measurements by more, nearly always falling short, and sometimes had the wrong sign.", "Doping only moves the Fermi level in the static crystal's bands, which is crude at 10²¹ per cm³. Phonon drag and polarons are left out, and whether the crystal can be so doped or so heated isn't calculated.", "The remaining notes are on the crystal's structure and ground state.", "r²SCAN puts Cu's and Ag's filled d levels too high, so such a compound's gap is typically 0.6 to 1.1 eV too narrow, and can close."], "caution": "Some of these results are doubtful; see the notes after them.", "values": {"net_doping_per_cm3": [1e+18, 1e+19, 1e+20, 1e+21], "seebeck_coefficient_microvolt_per_K": {"300 K": [454, 265, 130, 59], "600 K": [606, 411, 235, 118], "900 K": [687, 504, 315, 162]}, "seebeck_coefficient_with_scattering_by_density_of_states_microvolt_per_K": {"300 K": [360, 173, 45, -2], "600 K": [484, 289, 118, 16], "900 K": [352, 369, 185, 48]}, "seebeck_coefficient_by_axis_microvolt_per_K": {"best conducting": {"300 K": [438, 249, 113, 46], "600 K": [578, 382, 208, 97], "900 K": [660, 472, 284, 141]}, "second": {"300 K": [486, 296, 147, 65], "600 K": [631, 434, 252, 126], "900 K": [701, 522, 330, 171]}, "third": {"300 K": [494, 308, 172, 76], "600 K": [671, 475, 292, 143], "900 K": [734, 558, 364, 186]}}, "conductivity_over_relaxation_time_1e18_per_ohm_m_s": {"300 K": [0.061, 0.59, 4.8, 34], "600 K": [0.045, 0.44, 4.1, 31], "900 K": [0.035, 0.35, 3.3, 27]}, "conductivity_over_relaxation_time_by_axis_1e18_per_ohm_m_s": {"best conducting": {"300 K": [0.13, 1.2, 8.5, 44], "600 K": [0.077, 0.76, 6.6, 39], "900 K": [0.052, 0.52, 4.8, 34]}, "second": {"300 K": [0.04, 0.4, 4.0, 33], "600 K": [0.038, 0.37, 3.7, 31], "900 K": [0.033, 0.32, 3.2, 27]}, "third": {"300 K": [0.017, 0.17, 1.8, 24], "600 K": [0.02, 0.2, 2.1, 22], "900 K": [0.021, 0.21, 2.1, 20]}}, "undoped_seebeck_coefficient_microvolt_per_K": {"600 K": -501, "900 K": -359}, "undoped_seebeck_coefficient_with_scattering_by_density_of_states_microvolt_per_K": {"600 K": -873, "900 K": -580}, "undoped_seebeck_coefficient_by_axis_microvolt_per_K": {"best conducting": {"600 K": -279, "900 K": -414}, "second": {"600 K": -610, "900 K": -275}, "third": {"600 K": -683, "900 K": -398}}, "undoped_conductivity_over_relaxation_time_1e18_per_ohm_m_s": {"600 K": 0.00013, "900 K": 0.0084}, "undoped_conductivity_over_relaxation_time_by_axis_1e18_per_ohm_m_s": {"best conducting": {"600 K": 0.00015, "900 K": 0.0094}, "second": {"600 K": 0.00015, "900 K": 0.0092}, "third": {"600 K": 0.0001, "900 K": 0.0066}}, "undoped_carriers_of_each_sign_per_cm3": {"600 K": 640000000000000.0, "900 K": 4.6e+16}, "fermi_level_below_the_valence_band_top_eV": {"300 K": [-0.07, 0.0, 0.09, 0.25], "600 K": [-0.21, -0.09, 0.04, 0.23], "900 K": [-0.4, -0.22, -0.04, 0.18]}, "conductivity_mass_in_electron_masses": {"300 K": [0.46, 0.48, 0.59, 0.84], "600 K": [0.63, 0.63, 0.69, 0.92], "900 K": [0.81, 0.81, 0.84, 1.0]}, "seebeck_mass_in_electron_masses": {"300 K": [0.73, 0.77, 1.1, 2.0], "600 K": [1.2, 1.2, 1.4, 2.2], "900 K": [1.7, 1.7, 1.8, 2.3]}, "highest_power_factor_over_relaxation_time_1e10_W_per_m_K2_s": {"300 K": 12, "600 K": 43, "900 K": 72}, "doping_at_that_power_factor_per_cm3": {"300 K": 1e+21, "600 K": 1e+21, "900 K": 1e+21}, "seebeck_coefficient_at_that_power_factor_microvolt_per_K": {"300 K": 59, "600 K": 118, "900 K": 162}, "with_a_coefficient_of_at_least_100_microvolt_per_K": {"highest_power_factor_over_relaxation_time_1e10_W_per_m_K2_s": {"300 K": 9.5}, "doping_at_that_power_factor_per_cm3": {"300 K": 2e+20}, "seebeck_coefficient_at_that_power_factor_microvolt_per_K": {"300 K": 101}}, "gap_of_these_bands_eV": 1.05}, "structure": {"cell": {"a": 8.026, "b": 8.051, "c": 6.669, "beta": 126.51}, "sites": [["Cu", "4b", 0, 0.2351, 0], ["Hg", "2a", 0.501, 0, 0.4883], ["Si", "2a", 1.0006, 0, 0.4774], ["Se", "2a", 0.6435, 0, 0.2122], ["Se", "4b", 0.1289, 0.2204, 0.7511], ["S", "2a", 0.0912, 0, 0.2314]], "relaxed_in": "r²SCAN", "starting_structure": "a calculated one from the Open Quantum Materials Database"}, "ground_state": {"method": "r²SCAN", "program": "dft", "energy_above_hull_meV_per_atom": 11, "magnetic_order": "none"}, "notes_on_the_results": {"notes": ["The bands are r²SCAN's, corrected by a fit to HSE06's own levels at 52 k-points. Near the edges the fit misses a point that is left out of it by about 13 meV, on average.", "The bands have a gap of 1.05 eV, against a gap of 0.35 eV in r²SCAN with spin–orbit coupling.", "Within 0.3 eV of their top, the valence bands have maxima at Γ (one valley), at Γ (one valley, with one spin, 0.20 eV lower) and at the zone-boundary point k = (1, 0, −0.5) (one valley, 0.23 eV lower). Here k is in the reciprocal axes of the conventional cell. Near the valence band's top the fit misses one of HSE06's own levels by 55 meV, so a valley there may be only the fit's, and the holes' masses and coefficients may be well off. Valleys with a barrier of under 15 meV between them count as one. Where the coupling parts the spins, a valley that is named for a point may lie beside it.", "The undoped crystal's own electrons and holes change the coefficient by 10 μV/K or more up to 10¹⁸ per cm³ at 900 K, and the second set's often at heavier doping and lower temperature too. Those values hang on the gap, and on giving electrons and holes the same relaxation time.", "The undoped values hang on the gap, and the coefficient above all on the assumption that electrons and holes have the same relaxation time. At 600 and 900 K they hold only for a perfect crystal, since a real one's defects can outnumber so few carriers. At 600 K the coefficient can be tens of μV/K off, since the sums count no state over 18 kT from the Fermi level. At 300 K the gap is too wide for the sums to give them.", "The highest power factor is sought among the dopings of 10¹⁷ to 10²¹ per cm³ that give the coefficient the carriers' own sign, and leave the Fermi level within 0.5 eV of the gap. At 300, 600 and 900 K it is still rising at one of those limits. At 300 K its coefficient is under 100 μV/K in size, so the carriers' own conduction of heat would leave a poor thermoelectric."]}, "run_times": {"this_property": ["r²SCAN+SOC single point with band energies, 9 runs (8 atoms, 5×5×5 k-mesh): from 20 s (bands at 20 k-points) to 78 s (bands at 125 k-points) on 16 vCPUs (AMD EPYC), summing to 6.8 min.", "Gaussian-process model of a hybrid's correction to the bands, 4 runs: 3 to 4 s each on 4 vCPUs (Intel Xeon), summing to 15 s.", "HSE06+SOC single point with band energies, 3 runs (8 atoms, 3×3×3 k-mesh, light settings): from 2.5 min (bands at 12 k-points) to 4.4 min (bands at 18 k-points) on 16 vCPUs (AMD EPYC), summing to 9.3 min.", "BoltzTraP2, band interpolation and Boltzmann transport (8 atoms, 10 bands, 597 irreducible k-points): 29 s on 4 vCPUs (Intel Xeon).", "BoltzTraP2, band interpolation and search for valleys (8 atoms, 10 bands, 597 irreducible k-points): 27 s on 4 vCPUs (Intel Xeon).", "Together these used 4.4 vCPU-hours."]}}